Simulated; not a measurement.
{"material": "amorphous SiO₂/largely crystalline HfO₂ with an oxide layer of 75% Ac and 25% Pm", "family": "dipole layers between amorphous silica and largely crystalline hafnia", "design": {"dopant": "Ac", "codopant": "Pm", "share": 25}, "added_cations_1e14_per_cm2": {"Ac": 5.44, "Pm": 1.81}, "method": "Learned potentials made this structure. NEP89 quenched the two films, and PET-MAD relaxed them, and then, with every mass set to 25 u, melted the middle of the stack at 5000 K, held it at 3200 K for 4.5 ps, cooled it to 1400 K in 9 ps and then to 100 K, and relaxed it. r²SCAN in our DFT code at 500 eV (PAW, Γ point, dipole correction) then relaxed it for up to 12 steps, towards 0.12 eV/Å. Atoms tagged 0 stayed where the potentials put them, and those tagged 2 moved as one body. The undoped stacks' and crystalline oxides' values were calculated beforehand in our DFT code, with the same PAW files. A threshold shift is the vacuum step of a blank, which is the same stack with a layer of HfO₂, less this stack's. The learned potential is poor for open 4f shells, so it melted La in place of Pm, and only the DFT relaxation tells the two apart. There Pm is trivalent, with its 4f electrons held in the core, so their levels are left out of the gap.", "check_against_measurements": "This method missed its check: for six elements, differences between mean shifts were 0.32 V off, where 0.25 was allowed and predicting no change gives 0.44. That supports a large change's direction, and not its size. The other quantities are unchecked. No measured shift was compared for Ac. No measured shift was compared for Pm.", "limits": "There is no silicon channel, gate metal or fixed charge, and the layer was put at the interface by hand. The potentials have no explicit long-range electrostatics. PET-MAD's energies favour large dipoles more than r²SCAN's do, so it probably exaggerates differences between layers. The slab's free faces can set its gap. The melt's height is fixed by an assumed volume for each oxide, which the added thickness mostly repeats.", "note": "This is one small glass. Its step scatters from glass to glass by 0.6 to 1.2 V, depending on the layer, so only the mean of many is a prediction. A state's shares are as our DFT code divides it among the atoms, and another division would give other shares.", "caution": "Some of these results are doubtful; see the notes after them.", "zero_of_the_shifts": "The blank only adds HfO₂ to HfO₂, which should shift nothing, yet its vacuum step lies 0.26 ± 0.05 V from that of the stack with no layer, for an unknown cause. So the zero of these shifts is unsure by about that much, and those from the blank were mostly more negative than the measured ones.", "threshold_shift_of_all_cells_V": {"mean": -0.536, "standard_error": 0.059, "cells": 127, "mean_from_the_stack_with_no_layer": -0.267}, "r2SCAN": {"vacuum_step_hafnia_less_silica_eV": -0.542, "slab_gap_eV": 3.982, "highest_filled_state_shares": {"O": 0.96, "Si": 0.0, "Hf": 0.04, "Ac": 0.0, "Pm": 0.0}, "lowest_empty_state_shares": {"O": 0.48, "Si": 0.0, "Hf": 0.49, "Ac": 0.01, "Pm": 0.01}, "threshold_shift_V": -1.075, "largest_force_left_eV_per_angstrom": 1.638, "dopants": {"Ac": {"effective_coordination_number": 6.27, "oxygen_bond_angstrom": 2.577, "share_of_its_oxygens_on_Si": 0.34, "share_of_its_oxygens_on_Hf": 0.76}, "Pm": {"effective_coordination_number": 5.52, "oxygen_bond_angstrom": 2.374, "share_of_its_oxygens_on_Si": 0.25, "share_of_its_oxygens_on_Hf": 0.92}}, "Si_O_Si_bridges": 41, "oxygens_on_one_Si": 14, "O_O_bonds": 0}, "structure_from_the_learned_potentials": {"cell_angstrom": [10.5, 10.5, 29.0], "elements": "O O O O Si O Si O O O O O Si O O Si Si Si O Si Si O O O Si O Si O O Si O O O Si O O O O O Si Si O O Si O O O O O Si Si O O O O O O Si Si O Si O O O Si Si O O Si O O Si O O Hf Hf O O O O O O O O O Hf Hf O Hf O Hf Hf Hf Hf O O Hf O Hf O O O O O O O O Hf Hf O Hf Hf Hf O O O Hf O O O O O O Hf O Hf O O O O O O Hf Hf O O O Hf O O O O Hf Hf Ac O O O Pm Ac O O Ac O Ac Ac O Pm O O O O Ac O", "tags": "10110000110111101011100100001110110111110001000101110100000011100101001011211212112221121211122221221211121222221122222121121111121221211112221211111111111111111111", "positions_angstrom": [[2.128, 7.406, 9.942], [8.443, 6.073, 7.629], [8.61, 8.5, 15.865], [4.563, 0.873, 9.772], [9.724, 2.888, 8.111], [2.887, 0.908, 7.815], [4.263, 3.494, 6.783], [10.034, 6.24, 5.62], [0.486, 9.174, 10.068], [0.944, 0.816, 11.469], [4.219, 4.968, 6.116], [0.854, 7.641, 12.375], [3.466, 1.828, 9.059], [4.447, 6.654, 10.488], [8.975, 5.828, 12.758], [7.697, 0.242, 5.64], [10.318, 1.901, 11.02], [8.454, 5.959, 5.996], [6.299, 0.602, 11.878], [2.122, 3.768, 11.008], [5.289, 5.758, 11.575], [3.634, 6.554, 7.978], [2.22, 6.694, 5.814], [9.28, 1.856, 12.27], [1.938, 1.7, 6.729], [7.77, 4.581, 5.406], [6.352, 8.117, 5.9], [4.83, 7.526, 5.756], [7.514, 4.577, 9.492], [6.097, 0.804, 10.271], [5.337, 4.251, 10.971], [3.028, 2.708, 6.027], [8.893, 8.793, 8.733], [8.814, 5.434, 9.043], [8.655, 2.882, 6.923], [9.646, 1.921, 9.524], [8.282, 8.349, 12.24], [2.686, 4.105, 12.455], [2.5, 2.38, 10.236], [8.327, 7.151, 16.683], [7.491, 9.409, 8.283], [9.236, 10.458, 5.197], [0.541, 7.594, 7.714], [2.19, 0.239, 12.373], [6.641, 9.567, 5.168], [3.904, 3.24, 8.375], [10.012, 4.357, 8.745], [6.701, 9.948, 9.612], [6.643, 8.289, 7.483], [3.182, 6.309, 9.504], [6.806, 3.65, 10.581], [2.64, 9.331, 11.602], [7.672, 0.173, 7.275], [1.601, 0.01, 13.88], [0.144, 10.117, 7.482], [0.609, 8.67, 5.313], [5.844, 3.1, 6.612], [0.024, 8.908, 8.562], [0.727, 7.261, 6.114], [7.322, 1.73, 5.088], [8.338, 6.854, 11.679], [0.457, 3.45, 11.299], [2.456, 4.928, 9.923], [1.306, 0.767, 5.557], [0.179, 10.134, 5.851], [1.449, 8.311, 11.058], [0.671, 2.4, 7.53], [9.099, 6.483, 10.246], [3.73, 6.478, 6.38], [7.495, 7.1, 5.354], [6.752, 2.209, 9.856], [7.357, 3.101, 5.995], [10.052, 2.147, 20.171], [4.86, 1.641, 19.997], [7.388, 7.096, 23.484], [5.608, 3.446, 19.035], [1.142, 8.443, 15.607], [8.536, 1.847, 23.911], [5.694, 2.581, 14.3], [8.862, 3.598, 22.099], [4.678, 5.118, 17.718], [3.31, 9.096, 17.42], [3.286, 5.343, 23.909], [0.888, 3.594, 21.906], [0.849, 8.846, 23.864], [7.223, 1.838, 13.357], [2.81, 9.476, 15.487], [8.537, 8.845, 23.912], [0.631, 1.981, 18.476], [6.136, 3.599, 21.899], [2.85, 4.338, 17.301], [3.873, 0.644, 18.117], [2.118, 5.508, 20.314], [7.388, 3.597, 23.485], [3.292, 8.85, 23.908], [6.095, 8.848, 23.853], [4.728, 8.849, 22.378], [6.748, 6.923, 16.986], [9.979, 8.847, 22.389], [3.291, 1.847, 23.908], [7.531, 3.584, 12.015], [3.607, 3.597, 22.091], [9.292, 7.199, 18.022], [5.894, 0.152, 17.894], [7.232, 8.65, 19.587], [3.612, 7.097, 22.099], [10.063, 0.53, 17.629], [4.727, 1.849, 22.378], [7.391, 0.096, 23.485], [0.847, 1.848, 23.866], [9.979, 1.848, 22.391], [2.141, 3.595, 23.488], [6.359, 0.009, 19.873], [2.254, 6.962, 19.103], [8.86, 7.1, 22.093], [6.091, 5.348, 23.856], [2.141, 7.097, 23.489], [6.138, 7.095, 21.897], [0.89, 7.1, 21.905], [3.907, 2.676, 17.862], [3.611, 0.1, 22.092], [9.767, 5.403, 20.279], [1.319, 2.933, 16.652], [2.146, 0.096, 23.49], [4.739, 9.321, 20.12], [8.605, 7.225, 19.896], [6.732, 6.517, 11.466], [1.732, 4.071, 19.044], [1.999, 0.568, 18.838], [0.843, 5.351, 23.857], [6.529, 3.18, 17.255], [8.533, 5.35, 23.908], [4.725, 5.346, 22.38], [8.687, 3.652, 19.744], [6.095, 1.85, 23.852], [3.594, 4.527, 15.333], [7.337, 2.079, 19.496], [9.465, 3.944, 13.016], [0.461, 4.333, 14.253], [8.864, 0.097, 22.099], [0.89, 0.096, 21.909], [6.139, 0.096, 21.899], [10.357, 4.426, 16.213], [9.975, 5.35, 22.384], [2.3, 6.158, 14.056], [1.358, 5.616, 16.508], [3.586, 0.97, 12.563], [7.09, 4.906, 19.492], [3.32, 2.415, 14.39], [6.172, 4.81, 15.663], [8.8, 5.759, 15.911], [4.127, 5.272, 20.278], [7.872, 1.204, 16.864], [9.966, 8.561, 20.232], [9.761, 9.218, 14.022], [4.96, 7.318, 18.802], [3.482, 0.794, 16.06], [0.876, 8.827, 18.315], [3.945, 8.453, 14.264], [7.899, 0.403, 14.479], [4.743, 6.127, 13.027], [8.426, 3.226, 14.554], [5.222, 8.822, 12.384], [9.467, 3.423, 17.845]]}, "structure_after_r2SCAN": {"cell_angstrom": [10.5, 10.5, 29.0], "elements": "O O O O Si O Si O O O O O Si O O Si Si Si O Si Si O O O Si O Si O O Si O O O Si O O O O O Si Si O O Si O O O O O Si Si O O O O O O Si Si O Si O O O Si Si O O Si O O Si O O Hf Hf O O O O O O O O O Hf Hf O Hf O Hf Hf Hf Hf O O Hf O Hf O O O O O O O O Hf Hf O Hf Hf Hf O O O Hf O O O O O O Hf O Hf O O O O O O Hf Hf O O O Hf O O O O Hf Hf Ac O O O Pm Ac O O Ac O Ac Ac O Pm O O O O Ac O", "tags": "10110000110111101011100100001110110111110001000101110100000011100101001011211212112221121211122221221211121222221122222121121111121221211112221211111111111111111111", "positions_angstrom": [[2.12, 7.5, 9.894], [8.443, 6.073, 7.629], [8.449, 8.28, 15.032], [4.48, 0.854, 9.771], [9.724, 2.888, 8.111], [2.887, 0.908, 7.815], [4.263, 3.494, 6.783], [10.034, 6.24, 5.62], [0.515, 9.28, 10.026], [0.918, 0.836, 11.493], [4.219, 4.968, 6.116], [1.029, 7.929, 12.364], [3.437, 1.831, 9.052], [4.287, 6.584, 10.584], [8.872, 5.771, 12.622], [7.697, 0.242, 5.64], [10.29, 1.878, 10.976], [8.454, 5.959, 5.996], [6.212, 0.46, 11.903], [2.032, 3.824, 10.873], [5.396, 5.874, 11.519], [3.634, 6.554, 7.978], [2.22, 6.694, 5.814], [9.24, 1.769, 12.215], [1.938, 1.7, 6.729], [7.77, 4.581, 5.406], [6.352, 8.117, 5.9], [4.83, 7.526, 5.756], [7.544, 4.5, 9.432], [5.987, 0.695, 10.31], [5.385, 4.357, 10.902], [3.028, 2.708, 6.027], [8.895, 8.787, 8.726], [8.817, 5.412, 9.023], [8.655, 2.882, 6.923], [9.608, 1.909, 9.487], [8.492, 8.365, 12.169], [2.661, 4.274, 12.256], [2.35, 2.422, 10.092], [8.269, 7.236, 16.192], [7.491, 9.409, 8.283], [9.236, 10.458, 5.197], [0.541, 7.594, 7.714], [2.382, 0.46, 12.187], [6.641, 9.567, 5.168], [3.904, 3.24, 8.375], [10.012, 4.357, 8.745], [6.684, 9.945, 9.572], [6.643, 8.289, 7.483], [3.118, 6.334, 9.497], [6.765, 3.615, 10.514], [2.777, 9.591, 11.397], [7.672, 0.173, 7.275], [1.937, 0.171, 13.75], [0.144, 10.117, 7.482], [0.609, 8.67, 5.313], [5.844, 3.1, 6.612], [0.024, 8.908, 8.562], [0.727, 7.261, 6.114], [7.322, 1.73, 5.088], [8.4, 6.888, 11.556], [0.386, 3.445, 11.253], [2.267, 4.976, 9.747], [1.306, 0.767, 5.557], [0.179, 10.134, 5.851], [1.603, 8.531, 10.987], [0.671, 2.4, 7.53], [9.184, 6.479, 10.17], [3.73, 6.478, 6.38], [7.495, 7.1, 5.354], [6.645, 2.132, 9.909], [7.357, 3.101, 5.995], [10.059, 2.363, 19.869], [4.887, 1.883, 19.742], [7.324, 7.339, 23.114], [5.549, 3.715, 18.803], [1.04, 8.926, 15.635], [8.472, 2.09, 23.542], [5.651, 2.551, 14.18], [8.798, 3.841, 21.729], [4.694, 5.288, 17.429], [3.314, 9.237, 17.336], [3.222, 5.586, 23.54], [0.824, 3.837, 21.536], [0.785, 9.089, 23.495], [7.124, 1.807, 13.195], [2.895, 9.581, 15.398], [8.473, 9.088, 23.542], [0.65, 2.15, 18.191], [6.073, 3.842, 21.53], [2.892, 4.469, 17.047], [3.935, 0.758, 18.042], [1.991, 5.744, 19.963], [7.324, 3.84, 23.116], [3.228, 9.093, 23.538], [6.032, 9.091, 23.483], [4.664, 9.092, 22.009], [6.65, 7.184, 16.417], [9.916, 9.09, 22.02], [3.227, 2.09, 23.538], [7.512, 3.537, 11.938], [3.543, 3.84, 21.721], [9.154, 7.592, 17.512], [5.969, 0.36, 17.63], [7.205, 8.815, 19.328], [3.548, 7.34, 21.729], [10.074, 0.706, 17.365], [4.663, 2.092, 22.009], [7.327, 0.338, 23.115], [0.783, 2.091, 23.497], [9.915, 2.091, 22.021], [2.077, 3.838, 23.119], [6.49, 0.234, 19.567], [2.108, 7.175, 18.762], [8.796, 7.343, 21.724], [6.027, 5.591, 23.486], [2.077, 7.34, 23.12], [6.074, 7.338, 21.528], [0.826, 7.343, 21.535], [3.852, 2.824, 17.696], [3.547, 0.342, 21.722], [9.795, 5.643, 19.891], [1.352, 3.053, 16.354], [2.082, 0.339, 23.121], [4.711, 9.683, 19.691], [8.64, 7.453, 19.456], [6.786, 6.702, 11.248], [1.65, 4.283, 18.709], [1.983, 0.725, 18.599], [0.78, 5.594, 23.487], [6.484, 3.354, 17.065], [8.47, 5.592, 23.539], [4.661, 5.589, 22.011], [8.674, 3.848, 19.406], [6.031, 2.093, 23.482], [3.618, 4.522, 15.104], [7.392, 2.238, 19.264], [9.425, 3.909, 12.914], [0.433, 4.416, 14.052], [8.8, 0.34, 21.73], [0.826, 0.339, 21.54], [6.075, 0.339, 21.529], [10.441, 4.593, 15.985], [9.911, 5.593, 22.015], [2.494, 6.222, 13.786], [1.437, 5.795, 16.196], [3.522, 1.508, 12.301], [7.109, 5.138, 19.168], [3.33, 2.429, 14.316], [6.122, 4.872, 15.332], [8.744, 5.756, 15.722], [4.044, 5.502, 19.915], [7.89, 1.519, 16.619], [9.947, 8.796, 19.848], [10.056, 9.539, 13.804], [4.917, 7.555, 18.474], [3.661, 0.854, 15.911], [0.905, 9.137, 18.036], [4.041, 8.354, 14.419], [7.652, 0.248, 14.295], [5.126, 6.085, 13.087], [8.405, 3.106, 14.434], [6.393, 8.703, 13.561], [9.482, 3.551, 17.551]]}, "notes_on_the_results": {"known_limit": "Where our DFT code holds a lanthanide's 4f shell in the core, it uses pslibrary's PAW files with an added f projector. That projector was set by agreement with VASP, so a repeat in VASP isn't wholly independent. "}, "run_times": ["melt and quench of 2 cells with the learned potential PET-MAD, 64 runs (164 atoms): 2,032 to 6,404 s each on 4 vCPUs (AMD EPYC, Intel Xeon).", "r²SCAN relaxation in our DFT code, 127 runs (164 atoms): 385 to 2,608 s each on 16 vCPUs (AMD EPYC, Intel Xeon).", "HSE06 single point in our DFT code, 4 runs (164 atoms): 927 to 1,540 s each on 16 vCPUs (AMD EPYC)."]}